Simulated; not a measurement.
{"formula": "Sc2HfTiN4", "space_group": "P2/m", "property": "optical response and colour of a metal", "method": {"name": "r²SCAN", "program": "dft", "known_error": "In our tests on 21 metals, its reflectance near 633 nm missed the measured one by 4 percentage points in the median, but by 19 to 28 in copper, TiN and AuAl₂, and in an earlier test by 38 in VN."}, "notes": ["The spectrum is that of independent particles, without local fields or spin–orbit coupling. The free electrons' damping isn't calculated, but taken as 0.1 eV. The transitions between bands are smeared by 0.1 eV, and their lifetimes, which would smooth peaks and dips, are left out.", "A reflectance is a flat surface's at normal incidence, and the colour is that of its mirror reflection in daylight. They and ε are means over polarisations. The film is free-standing and has that mean ε, and the sunlight is AM1.5G. The sphere is far smaller than the wavelength, and a value for a range is a mean over photon energy. The dip is the lowest clear local minimum from 390 to 750 nm, and its place is only rough.", "The lowest plasmon is taken as the first energy at which ε₁ rises through zero with an ε₂ under 2, or under 5 if that zero is sharp. The strongest peak of energy loss can lie far higher."], "structure": {"cell": {"a": 5.417, "b": 3.136, "c": 5.452, "beta": 109.38}, "sites": [["Sc", "1a", 0, 0, 0], ["Sc", "1e", 0.5, 0.5, 0], ["Hf", "1f", 0, 0.5, 0.5], ["Ti", "1g", 0.5, 0, 0.5], ["N", "2m", 0.2515, 0, 0.7433], ["N", "2n", 0.2571, 0.5, 0.2597]], "relaxed_in": "r²SCAN", "starting_structure": "a calculated one from the Alexandria database"}, "values": {"unscreened_plasma_energy_of_free_electrons_eV": 5.64, "least_unscreened_plasma_energy_over_polarisations_eV": 5.47, "polarisation_of_plasmon_and_onset": "none, as they are those of the mean ε", "lowest_plasmon_eV": 2.22, "interband_onset_eV": null, "width_of_clear_window_above_plasmon_eV": 0.0, "reflectance_percent": {"450 nm": 16, "550 nm": 15, "633 nm": 57, "650 nm": 62}, "permittivity_at_633_nm": {"ε1": -2.8, "ε2": 2.3}, "dip_in_reflectance": {"wavelength_nm": 520, "reflectance_percent": 10}, "interband_ε2": {"0.5 eV": 9.9, "0.75 eV": 4.8, "1 eV": 6.4, "1.25 eV": 4.3, "1.5 eV": 3.0, "2 eV": 1.8, "3 eV": 2.8, "5 eV": 6.4}, "plasmonic_quality_−ε1/ε2_at_633_nm": 1.2, "colour_CIELAB": {"L*": 57, "a*": 38, "b*": 17, "C*": 42}, "sunlight_absorbed_by_an_opaque_piece_percent": 41, "daylight_through_a_10_nm_film_percent": 80, "width_of_hyperbolic_range_eV": 0.0, "absorption_of_a_small_sphere_in_water_um2_per_um3": {"400 to 700 nm": 32, "700 to 1350 nm": 11}, "mean_interband_ε2_from_800_to_2500_nm": 5.2}, "ground_state": {"method": "r²SCAN", "program": "dft", "energy_above_hull_meV_per_atom": 27, "magnetic_order": "none"}, "notes_on_the_results": {"notes": ["The free electrons' plasma energy is 5.64 eV (5.8 at 4° from a, 5.7 along b and 5.5 nearly perpendicular to the ab plane). With the transitions between bands, the lowest plasmon lies at 2.22 eV, where the mean ε₁ rises through zero and ε₂, with the free electrons' part, is 1.8.", "The mean ε₂ of the transitions between bands is already over 1 at 0.3 eV, the lowest energy that is looked at, so no onset is given. It is over 1 at the plasmon, so no clear window, in which it would stay under 1, opens there.", "At 633 nm, by axis, ε is −3.2 + 2.5i at 52° from a, −2.8 + 1.6i along b and −2.4 + 2.8i at 33° from c. Depending on the polarisation, the reflectance runs from 50 to 63%, a contrast of 13 points.", "Between 0.5 and 5 eV, a small sphere of it in water absorbs with its most prominent peak at 1.92 eV, where its cross-section for each volume is 88 μm² per μm³ and ε is −3.3 + 1.7i for the polarisation that absorbs most. The sphere's plasmon needs ε₁ near −3.5 and a small ε₂.", "From 2.19 eV to 2.25 eV, ε₁ is negative for one polarisation and positive for another. But to count as hyperbolic it has to be larger in size than ε₂ in both, and no such range is 0.05 eV wide. Within that stretch it comes nearest at 2.21 eV, where ε is −0.44 + 2.1i at 34° from c and 0.26 + 1.4i along b."]}, "run_times": {"this_property": ["r²SCAN single point with independent-particle optics (8 atoms, 686 k-points, 91 bands, k·p interpolation between the k-points): 2.2 min on 4 vCPUs (AMD EPYC)."]}}